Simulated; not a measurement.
{"formula": "Hg3AsS4Cl", "space_group": "P6_3mc", "property": "dielectric response", "method": {"name": "r²SCAN perturbation theory, at 0 K", "program": "dft", "known_error": "In our tests against measurements, in r²SCAN, electronic permittivities of main-group and closed-shell compounds were typically 4% too high (65 crystals), and static ones under 20 were 4% off (85, mostly measured at room temperature)."}, "notes": ["The indices and the reflectance, at normal incidence, hold well below the gap and above the vibrations, and the polarisability is by Clausius and Mossotti's relation. A single permittivity is a mean over directions, and the single index and the reflectance follow from the mean electronic permittivity. The principal indices are listed lowest first, and the birefringence is their spread.", "Tensors have x along a and y in the plane of a and b, and a Born tensor is that of the atom at its site's listed position, with a row for each direction of the field. An element's sites are numbered in the structure's order.", "The listed frequencies are harmonic, at Γ and transverse, with each degenerate set given once. Stability away from Γ wasn't calculated.", "The static permittivity is for a cell that keeps its shape, so it leaves out any part from a piezoelectric strain.", "The values leave out spin–orbit coupling.", "The remaining notes are on the crystal's structure and ground state.", "The gap in r²SCAN is typically 20 to 30% too narrow, by our tests."], "caution": "Some of these results are doubtful; see the notes after them.", "structure": {"cell": {"a": 7.511, "c": 9.263}, "sites": [["Hg", "6c", 0.4967, 0.5033, 0], ["As", "2a", 0, 0, 0.0166], ["S", "2b", "1/3", "2/3", 0.1349], ["S", "6c", 0.1487, 0.8513, 0.3853], ["Cl", "2b", "1/3", "2/3", 0.7115]], "relaxed_in": "r²SCAN", "starting_structure": "a measured one from the Crystallography Open Database"}, "values": {"static_permittivity": 16.7, "electronic_permittivity": 6.55, "ionic_permittivity": 10.2, "refractive_index": 2.56, "principal_refractive_indices": [2.172, 2.734, 2.734], "birefringence": 0.562, "reflectance_below_the_gap": 0.192, "electronic_polarisability_Å3_per_formula_unit": 35.1, "static_permittivity_tensor": [[20.6, 0, 0], [0, 20.6, 0], [0, 0, 9.05]], "electronic_permittivity_tensor": [[7.47, 0, 0], [0, 7.47, 0], [0, 0, 4.72]], "born_charges_e": [{"site": "Hg", "mean": 2.41, "tensor": [[2.75, 0.16, -0.48], [0.16, 2.94, 0.28], [-0.03, 0.02, 1.54]]}, {"site": "As", "mean": 1.91, "tensor": [[2.61, 0, 0], [0, 2.61, 0], [0, 0, 0.5]]}, {"site": "S1", "mean": -1.81, "tensor": [[-2.21, 0, 0], [0, -2.21, 0], [0, 0, -1.01]]}, {"site": "S2", "mean": -1.82, "tensor": [[-2.67, 0.43, 0.41], [0.43, -2.17, -0.24], [-0.07, 0.04, -0.64]]}, {"site": "Cl", "mean": -1.86, "tensor": [[-1.69, 0, 0], [0, -1.69, 0], [0, 0, -2.2]]}], "infrared_active_frequencies_cm-1": [25, 55, 69, 84, 93, 96, 129, 203, 256, 262, 279, 282, 318, 382], "permittivity_that_each_adds": [3.09, 0.0, 0.79, 0.21, 0.03, 3.45, 0.58, 1.23, 0.0, 0.41, 0.04, 0.03, 0.32, 0.0], "other_optical_frequencies_cm-1": [17, 24, 25, 35, 45, 54, 79, 84, 96, 105, 152, 201, 227, 228, 259, 262, 278, 285, 313, 384], "highest_polar_longitudinal_frequency_cm-1": 383}, "ground_state": {"method": "r²SCAN", "program": "dft", "energy_above_hull_meV_per_atom": 11, "magnetic_order": "none"}, "notes_on_the_results": {"notes": ["Of the 10.2 that the ions add to the mean permittivity, 3.45 comes from the vibration at 96 cm⁻¹ (kinetic energy 44% Cl, 25% Hg, 18% As and 13% S), 3.09 from that at 25 cm⁻¹ (96% Hg) and 1.23 from that at 203 cm⁻¹ (89% S). The polar vibrations' mean frequency, weighted by what each adds and taken over inverse squares, is 43 cm⁻¹.", "The lowest optical vibration's kinetic energy is 96% Hg, and the highest one's 73% S and 26% As.", "The lowest frequency is too near zero to tell whether the crystal would distort, since for such a vibration a real one under 20 cm⁻¹ can't be told from an imaginary one.", "The remaining notes are on the crystal's structure and ground state.", "Its volume ends 5% larger than in the measured structure from which it began, which is beyond the usual error."]}, "run_times": {"this_property": ["r²SCAN DFPT Γ-point phonons, permittivity and Born charges with their ground state (18 atoms, 48 k-points, further k-points of its own for the field's response): 2.6 min on 16 vCPUs (Intel Xeon).", "r²SCAN DFPT Γ-point phonons with their ground state (18 atoms, 180 k-points): 5.5 min on 16 vCPUs (Intel Xeon).", "Together these used 2.2 vCPU-hours."]}}